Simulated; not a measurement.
{"formula": "Cs2RuCl2F4", "space_group": "Fmmm", "property": "relaxed structure and formation energy", "method": {"name": "r²SCAN", "program": "dft", "known_error": "On oxides and halides in our tests, it missed measured formation enthalpies by 0.07 eV per atom and volumes by 1% on average. Its competing phases and elements may have used any of our builds. Put on one zero, their energies agreed within 0.13 meV per atom in nine of ten, but about one magnetic run in fifty ended in another state."}, "notes": ["A learned potential took the relaxation's first steps, and DFT finished it. No distortion of lower symmetry was looked for, except any that an order of spins or orbitals brings, so the crystal may be unstable against one.", "The hull is built from a list of measured and predicted phases of these elements, in the same method. Most of those were relaxed by a learned potential and then loosely by DFT, which in a few left the potential's cell as it was.", "In our tests the cohesive energies of 22 transition metals missed by 0.4 eV per atom on average, and a compound carries its elements' errors in proportion.", "A label such as F1 counts that element's sites, in the structure's order.", "The formation energy is relative to bcc Cs, hcp Ru, Cl₂ molecules and F₂ molecules.", "Our list of phases has no other structure of this formula, so none was compared.", "Its gap is called direct or indirect in the zone of the magnetic cell, which is twice as large as the crystal's primitive cell and folds its bands.", "The calculation leaves out spin–orbit coupling, which is strong on Ru, and can change or remove the moments, and with them the order and any gap.", "r²SCAN can choose the wrong magnetic order, or give one to a crystal that really has none."], "caution": "Some of these results are doubtful; see the notes after them.", "values": {"formation_energy_eV_per_atom": -2.251, "energy_above_hull_meV_per_atom": 9, "cohesive_energy_eV_per_atom": 3.78, "band_gap_eV": 0.62, "gap_is_direct": false, "least_direct_gap_eV": 0.64, "density_g_per_cm3": 4.07, "volume_Å3_per_atom": 23.27, "magnetic_order": "antiferromagnetic", "kind_of_order_is_decided_in_this_method": true, "net_moment_μB_per_formula_unit": 0.0, "dimensions_of_bonding": 3, "is_polar": false, "nearest_neighbours_Å": {"Ru–F": 1.89, "Ru–Cl": 2.34, "Cs–F": 3.26}, "neighbours": {"Cs": "8 F (4 at 3.26 and 4 at 3.37 Å) and 4 Cl at 3.52 Å [distorted CsF₈Cl₄ cuboctahedron]", "Ru": "4 F (2 at 1.89 and 2 at 1.96 Å) and 2 Cl at 2.34 Å [RuF₄Cl₂ octahedron]", "Cl": "1 Ru at 2.34 Å and 4 Cs at 3.52 Å", "F1": "1 Ru at 1.89 Å and 4 Cs at 3.37 Å", "F2": "1 Ru at 1.96 Å and 4 Cs at 3.26 Å"}, "lowest_mixture_of_other_formulas": [{"formula": "Cs2RuF6", "space_group": "P-3m1", "share_of_atoms": 0.667, "formation_energy_eV_per_atom": -2.616, "structure_is_by_analogy": true}, {"formula": "Cs2RuCl6", "space_group": "I4/mmm", "share_of_atoms": 0.333, "formation_energy_eV_per_atom": -1.549, "structure_is_by_analogy": true}], "energy_above_that_mixture_meV_per_atom": 9}, "structure": {"cell": {"a": 8.482, "b": 9.594, "c": 10.293}, "sites": [["Cs", "8f", 0.25, 0.25, 0.25], ["Ru", "4a", 0, 0, 0], ["Cl", "8g", 0.2761, 0, 0], ["F", "8h", 0, 0.1973, 0], ["F", "8i", 0, 0, 0.1904]], "relaxed_in": "r²SCAN", "before_relaxation": {"source": "a calculated one from the Alexandria database", "space_group": "I4/mmm", "cell": {"a": 7.118, "c": 8.834}, "sites": [["Cs", "4d", 0, 0.5, 0.25], ["Ru", "2a", 0, 0, 0], ["Cl", "4e", 0, 0, 0.2663], ["F", "8h", 0.1944, 0.1944, 0]]}}, "notes_on_the_results": {"notes": ["The crystal's relaxation began in space group I4/mmm with 9 atoms in the primitive cell, and didn't keep that symmetry.", "Without a U, the gap in r²SCAN of a compound with moments on an open d shell can be several times too narrow."]}, "run_times": {"relaxation_and_ground_state": ["The learned potential PET-MAD, first guess at the structure, which DFT may not use (9 atoms): 11 s on 4 vCPUs (Intel Xeon).", "r²SCAN single point, 6 runs (spin-polarised): from 17 s (9 atoms, 5×5×5 k-mesh, light settings) to 53 s (9 atoms, 432 k-points) on 4 vCPUs (Intel Xeon), summing to 2.9 min.", "r²SCAN relaxation (9 atoms, 192 k-points, spin-polarised, 4 steps): 33 s on 16 vCPUs (Intel Xeon).", "r²SCAN single point, 4 runs (9 atoms): from 7 s (5×5×5 k-mesh, light settings) to 20 s (6×6×6 k-mesh, spin-polarised) on 4 vCPUs (Intel Xeon), summing to 54 s.", "r²SCAN single point, 7 runs (spin-polarised): from 9 s (18 atoms, 108 k-points) to 66 s (36 atoms, 64 k-points, light settings) on 16 vCPUs, summing to 2.6 min.", "r²SCAN relaxation, 3 runs (spin-polarised): from 11 s (18 atoms, 48 k-points, 6 steps) to 14 s (18 atoms, 48 k-points, 7 steps) on 16 vCPUs, summing to 38 s.", "r²SCAN single point with band energies, 2 runs (18 atoms, 108 k-points, spin-polarised): 18 s (bands at 35 k-points) and 30 s (bands at 77 k-points) on 16 vCPUs (Intel Xeon).", "Together these used 89 vCPU-minutes."]}}